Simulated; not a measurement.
{"formula": "Sc", "space_group": "P6_3/mmc", "property": "sound speeds, the Debye temperature, and rough estimates of the thermal conductivity", "method": {"name": "Christoffel's equation for sound, starting from the crystal as relaxed in revPBE+D3", "program": "dft", "run_in": "revPBE+D3", "by_quantity": ["Debye temperature, longitudinal speed of sound, transverse speed of sound: revPBE+D3, from the elastic constants"], "in_general": "The elastic constants, from strained cells in the ground state's own method, give the speeds and the Debye temperature. Cahill's model gives the conductivity of a glass, and Slack's formula a rough one for the crystal, with no scattering calculated and the anharmonicity guessed from Poisson's ratio. In our test on 51 measured crystals, with r²SCAN's elastic constants, Slack's was typically off by a factor of 2.6, either way. The ground state's own program gives the stresses. Our own scripts fit the elastic constants to them, and apply the published formulas."}, "values": {"longitudinal_sound_speed_of_a_polycrystal_in_km/s": 5.72, "shear_sound_speed_of_a_polycrystal_in_km/s": 3.34, "Debye_mean_of_the_sound_speeds_in_km/s": 3.7, "highest_sound_speed_in_any_direction_in_km/s": 5.83, "lowest_sound_speed_in_any_direction_in_km/s": 3.22, "acoustic_impedance_of_a_polycrystal_in_MRayl": 18.5, "Debye_temperature_from_the_elastic_constants_in_K": 387, "least_lattice_thermal_conductivity_at_300_K_by_Cahill's_model_in_W/(m_K)": 0.77, "lattice_thermal_conductivity_at_300_K_by_Slack's_formula_in_W/(m_K)": null}, "structure": {"cell": {"a": 3.253, "c": 5.047}, "sites": [["Sc", "2c", "1/3", "2/3", 0.25]], "relaxed_in": "revPBE+D3", "starting_structure": "a measured one from the Crystallography Open Database"}, "notes_on_the_results": {"notes": ["Sound, from the elastic constants by the DFT code's revPBE+D3: in a polycrystal 5.72 km/s lengthwise and 3.34 in shear, from a bulk modulus of 57.5 GPa, a shear modulus of 36.0 GPa and a density of 3.23 g/cm³. Its acoustic impedance is 18.5 MRayl.", "The three waves' speeds in km/s are 5.83, 3.31 and 3.22 along a; 5.82, 3.22 and 3.22 along c. Over all directions they range from 3.22 to 5.83.", "Debye temperature: 387 K, from a mean speed of 3.70 km/s, which is over the single crystal's directions and weights the slowest waves most.", "Cahill's model gives 0.77 W/(m K) at 300 K for the conductivity that its lattice would have as a glass, which is roughly the least that it could have.", "In revPBE+D3 it is a metal, whose electrons carry and scatter heat, so Slack's estimate is left out."]}, "run_times": {"this_calculation": ["revPBE+D3 relaxation in a fixed cell for the elastic constants, 2 runs (2 atoms, 10,000 k-points, 1 step): 3 s each on 4 vCPUs (AMD EPYC).", "revPBE+D3 relaxation in a fixed cell for the elastic constants, 2 runs (2 atoms, 10,000 k-points, 3 steps): 17 s each on 16 vCPUs (AMD EPYC).", "Together these used 9.5 vCPU-minutes."]}}